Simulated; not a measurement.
{"formula": "K2RhF8", "space_group": "C2/m", "property": "magnetic ground state among collinear orders", "method": {"name": "r²SCAN", "program": "dft", "known_error": "On insulators without a U in our tests, it told rightly whether a magnet has a net moment or is an antiferromagnet in 124 of 135, missed measured ordered moments by 0.4 μB on average, and gave an order to 9 of 22 that really have none. Its competing phases and elements may have used any of our builds. Put on one zero, their energies agreed within 0.13 meV per atom in nine of ten, but about one magnetic run in fifty ended in another state."}, "notes": ["The moments are spins alone, and a site's is that within a sphere whose radius is about 0.4 of its atom's shortest bond. That holds only a third to three quarters of a 4d or 5d ion's spin.", "A label such as F1 counts that element's sites, in the structure's order."], "caution": "Some of these results are doubtful; see the notes after them.", "structure": {"cell": {"a": 10.997, "b": 7.95, "c": 4.905, "beta": 114.46}, "sites": [["K", "4i", 0.3309, 0, 0.693], ["Rh", "2a", 0, 0, 0], ["F", "4i", 0.1022, 0, 0.7852], ["F", "4i", 0.4291, 0, 0.2936], ["F", "8j", 0.114, 0.1657, 0.2529]], "relaxed_in": "r²SCAN", "starting_structure": "a calculated one from the Alexandria database"}, "values": {"magnetic_order": "antiferromagnetic", "kind_of_order_is_decided_in_this_method": false, "net_moment_μB_per_formula_unit": 0.0, "site_moments_μB": {"Rh": [0.99, -0.99], "F1": [0.17, -0.17], "F2": [0.48, -0.48], "F3": [0.07, -0.07]}, "list_of_orders": [{"order": "spins opposed in all of the Rh–Rh pairs at 4.90 Å and all at 6.78 Å, with other directions of the spins on F (a net 1.0 μB per formula unit)", "energy_meV_per_magnetic_atom": -3.2}, {"order": "the same order of the metal spins, with other directions of the spins on F (a net 1.0 μB per formula unit)", "energy_meV_per_magnetic_atom": -3.2}, {"order": "spins opposed in all of the Rh–Rh pairs at 4.90 Å and none at 6.78 Å, with other directions of the spins on F (a net 1.0 μB per formula unit)", "energy_meV_per_magnetic_atom": -3.2}, {"order": "the ground state's order (spins opposed in all of the Rh–Rh pairs at 4.90 Å and half at 6.78 Å)", "energy_meV_per_magnetic_atom": -3.1}, {"order": "parallel spins (a net 1.0 μB per formula unit)", "energy_meV_per_magnetic_atom": 0}]}, "ground_state": {"method": "r²SCAN", "program": "dft", "energy_above_hull_meV_per_atom": 31}, "notes_on_the_results": {"notes": ["By their coarse meshes of k-points, the list's energies can be several meV off.", "The magnetic order is undecided, since the lowest states are too close to rank with confidence. One of them has a net moment of 1.0 μB per formula unit, and the values are for another. Spins are opposed in all of the Rh–Rh pairs at 4.90 Å and in half at 6.78 Å. The spins form alternating (1 1 −1) layers, 4.2 Å apart.", "No state is clearly lower than this one, of those found from 27 collinear starts. The list's distances and energies, per Rh, are from rougher runs with fewer k-points, on one structure close to the final one. With the full k-points, and relaxed only where that promised a gain, this state lies 1.9 meV per Rh below parallel spins. Relaxing this order promised next to no gain, so its structure is the one to which the parallel start relaxed. In the rougher runs, an opposed order at −3.1 meV per Rh has a gap in r²SCAN that is 0.09 eV wider than parallel spins'. In the list, each spin on F was started as it lies to its nearest metal spin in this state, unless it has other directions. With the full k-points, but no atom moved, the lowest start with other directions of those spins lies 0.1 meV per Rh below this state. The list leaves out further states, from −3.0 up.", "Without a U, the gap in r²SCAN of a compound with moments on an open d shell can be several times too narrow.", "The ground state leaves out spin–orbit coupling, which is strong on Rh, and can change or remove the moments, and with them the order and any gap."]}}